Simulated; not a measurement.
{"formula": "Er3CuSnS7", "space_group": "P6_3", "property": "point defect", "of": {"defect": "S vacancy", "site": ["S", "6c", 0.0817, 0.5592, 0.2521]}, "method": {"name": "HSE06 supercell at one k-point, with the atoms held where r²SCAN left them after a search in PBEsol, and corrected for its size", "program": "VASP 6.6.1, with our DFT code for the band gap and the permittivities, and pydefect 0.10.1 for the correction", "known_error": "Seven anion vacancies' levels were 0.5 eV from measured ones on average."}, "notes": ["Only the nearest neighbours are listed, so longer bonds may be left out.", "The remaining notes are on the crystal's structure and ground state.", "Er is calculated as trivalent, with its 4f electrons held in the core, so their moment and levels are left out. Its PAW file is pslibrary's, regenerated with an added f projector that was set by agreement with VASP.", "r²SCAN puts Cu's and Ag's filled d levels too high, so such a compound's gap is typically 0.6 to 1.1 eV too narrow, and can close.", "The ground state's values with spin–orbit coupling are our DFT code's without it, plus the changes that VASP finds in r²SCAN, since our DFT code can't add it with our PAW files that hold 4f electrons in the core."], "caution": "Some of these results are doubtful; see the notes after them.", "values": {"host_band_gap_eV": 2.48, "stable_charges": [2, 0], "further_charges_may_be_stable": true, "transition_levels": [{"charges": "+2/0", "above_valence_band_eV": 0.85, "below_conduction_band_eV": 1.63}]}, "structure": {"cell": {"a": 9.634, "c": 6.234}, "sites": [["Er", "6c", 0.1553, 0.3604, 0], ["Cu", "2a", 0, 0, 0.1217], ["Sn", "2b", "1/3", "2/3", 0.4358], ["S", "2b", "1/3", "2/3", 0.8182], ["S", "6c", 0.0817, 0.5592, 0.2521], ["S", "6c", 0.1191, 0.2628, 0.5859]], "relaxed_in": "r²SCAN", "starting_structure": "a calculated one from the Materials Project"}, "ground_state": {"method": "r²SCAN", "program": "our DFT code", "energy_above_hull_meV_per_atom": 31, "magnetic_order_without_4f_moments": "none"}, "notes_on_the_results": {"notes": ["Charges from +2 to 0 were calculated, in a supercell of 48 atoms whose images lie 9.6 Å apart. There, at one mean-value k-point, away from Γ, VASP relaxed eight defect structures with PBEsol, and then, with r²SCAN, the best at each charge that the defect held. A relaxation stops, often at its first step in the second functional, once it is predicted to gain under 4 meV more in the first or 8 meV in the second, and that gain is counted. One that runs out of steps may have up to 50 meV left. The size correction (after Kumagai and Oba) uses a static permittivity of 14.8 to 16.1 by axis. Of three sites it is on the one that is lowest at a charge of +2, by 0.56 and 0.83 eV in PBEsol. Its other charges were started only there, and on another site its levels may differ.", "VASP then ran HSE06 on three of the defect's structures and on the perfect cell, with the atoms held. Those are the states that were stable in r²SCAN or might become so, and the hybrid hasn't tested any other charge. The valence-band top is the perfect cell's highest level, moved by r²SCAN's step from its k-point to the true top, and the gap of 2.5 eV is HSE06's by our DFT code. These values leave out spin–orbit coupling, which narrows the ground state's gap by 0.02 eV. The 4f electrons of Er are held in the core, so any band edge, level or trapping that they would bring is left out.", "As the Fermi level rises through the gap, the defect's charge seems to go from +2 to 0. (+2/0) lies 0.85 eV above the valence-band top and 1.63 eV below the conduction-band bottom. It takes more than one electron at once (negative U), and there the charge +1 lies 0.38 eV higher. No negative state was found to be stable in the gap.", "Counting from the valence-band top, the study from r²SCAN's energies, in the same gap, has (+2/0) at 0.74 eV.", "At a charge of +2, one Sn atom nearby moves 1.0 Å away from the site, and then has 4 S at 2.35 to 2.53 Å. At a charge of 0, its nearest Sn (at first 2.40 Å away) moves about 0.6 Å inwards, and its 2 nearest Er (at first 2.83 to 2.86 Å away) move about 0.15 Å outwards.", "No run was made at a negative charge, since the search stops where PBEsol shows no level of the defect's own for more electrons, so such a state isn't ruled out.", "The study in r²SCAN has these doubts, which the hybrid hasn't tested. A separate search, for the crystal's doping limits, found this defect lower, with a formation energy at the valence-band top of 5.29 eV at a charge of −2, though perhaps on another site. So a stable charge or a level may be missing or wrong here.", "HSE06 often makes so wide a gap too narrow, by a few tenths of an eV or, in the widest, by over 2 eV, so levels may lie further from one edge or both than is given, and one just inside the true gap may be missed."]}, "run_times": {"this_property": ["Our DFT code, r²SCAN single point (24 atoms, 36 k-points): 29 s on 4 vCPUs (Intel Xeon).", "Our DFT code, HSE06 single point with band energies (24 atoms, 36 k-points, bands at 2 k-points): 4.6 min on 16 vCPUs (AMD EPYC).", "Our DFT code, r²SCAN single point with band energies (24 atoms, 45 k-points, bands at 4 k-points): 57 s on 4 vCPUs (Intel Xeon).", "Our DFT code, r²SCAN DFPT Γ-point phonons, permittivity and Born charges with their ground state (24 atoms, 45 k-points, 288-point k-mesh for the field's response in a reduced basis): 19 min on 16 vCPUs (AMD EPYC).", "pydefect, finite-size charge corrections, 10 runs: 2 to 3 s each on 4 vCPUs, summing to 22 s.", "Its runs, timed or not, include those on the perfect crystal, and the semilocal search for the defect's structures."]}}